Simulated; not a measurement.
{"formula": "V4Mo3Sn", "space_group": "P4/mmm", "property": "optical response and colour of a metal", "method": {"name": "r²SCAN", "program": "dft", "known_error": "In our tests on 21 metals, its reflectance near 633 nm missed the measured one by 4 percentage points in the median, but by 19 to 28 in copper, TiN and AuAl₂, and in an earlier test by 38 in VN."}, "notes": ["The spectrum is that of independent particles, without local fields or spin–orbit coupling. The free electrons' damping isn't calculated, but taken as 0.1 eV. The transitions between bands are smeared by 0.1 eV, and their lifetimes, which would smooth peaks and dips, are left out.", "A reflectance is a flat surface's at normal incidence, and the colour is that of its mirror reflection in daylight. They and ε are means over polarisations. The film is free-standing and has that mean ε, and the sunlight is AM1.5G. The sphere is far smaller than the wavelength, and a value for a range is a mean over photon energy.", "The lowest plasmon is taken as the first energy at which ε₁ rises through zero with an ε₂ under 2, or under 5 if that zero is sharp. The strongest peak of energy loss can lie far higher. Over 8 eV ε₁ often grazes zero, so the plasmon can be many eV wide, and another zero could have counted. Its energy hasn't been tested against measurement."], "structure": {"cell": {"a": 4.392, "c": 6.214}, "sites": [["V", "4i", 0, 0.5, 0.2326], ["Mo", "1a", 0, 0, 0], ["Mo", "1b", 0, 0, 0.5], ["Mo", "1c", 0.5, 0.5, 0], ["Sn", "1d", 0.5, 0.5, 0.5]], "relaxed_in": "r²SCAN", "starting_structure": "a calculated one from the Alexandria database"}, "values": {"unscreened_plasma_energy_of_free_electrons_eV": 3.06, "least_unscreened_plasma_energy_over_polarisations_eV": 2.75, "polarisation_of_plasmon_and_onset": "along c", "lowest_plasmon_eV": 17.93, "interband_onset_eV": null, "reflectance_percent": {"450 nm": 58, "550 nm": 57, "633 nm": 58, "650 nm": 59}, "permittivity_at_633_nm": {"ε1": 3.3, "ε2": 29}, "interband_ε2": {"0.5 eV": 71, "0.75 eV": 62, "1 eV": 56, "1.25 eV": 59, "1.5 eV": 45, "2 eV": 29, "3 eV": 25, "5 eV": 12}, "colour_CIELAB": {"L*": 80, "a*": 1, "b*": 0, "C*": 1}, "sunlight_absorbed_by_an_opaque_piece_percent": 38, "daylight_through_a_10_nm_film_percent": 15, "width_of_hyperbolic_range_eV": 0.0, "absorption_of_a_small_sphere_in_water_um2_per_um3": {"400 to 700 nm": 9.3, "700 to 1350 nm": 3.0}, "mean_interband_ε2_from_800_to_2500_nm": 58}, "ground_state": {"method": "r²SCAN", "program": "dft", "energy_above_hull_meV_per_atom": 61, "magnetic_order": "none"}, "notes_on_the_results": {"notes": ["The free electrons' plasma energy is 3.06 eV (2.7 across c and 3.6 along c). The plasmon is given for light polarised along c, where the crystal conducts best. That polarisation's ε₁ first rises through zero at 0.56 eV, but with an ε₂ of 80 that is too damped to count as a plasmon. The lowest zero that is sharp, or has little loss, is the plasmon at 17.93 eV.", "For light polarised along c, the ε₂ of the transitions between bands is already over 1 at 0.3 eV, the lowest energy that is looked at, so no onset is given. A clear window, in which it stays under 1 just above the plasmon, is looked for only where the plasmon lies under 5 eV.", "The absorption of a small sphere of it in water has no strong, clear peak between 0.5 and 5 eV, but rises to 37 μm² per μm³ by 5 eV. The sphere's plasmon needs ε₁ near −3.5 and a small ε₂.", "From 1.32 eV to 1.60 eV, ε₁ is negative for one polarisation and positive for another, and that is the widest of several such stretches. But to count as hyperbolic it has to be larger in size than ε₂ in both, and no such range is 0.05 eV wide. Within that stretch it comes nearest at 1.54 eV, where ε is −4.6 + 43i across c and 4.8 + 46i along c."]}, "run_times": {"this_property": ["r²SCAN single point with independent-particle optics (8 atoms, 490 k-points, 245-point k-mesh for the optics, 127 bands, k·p interpolation between the k-points): 60 s on 4 vCPUs (AMD EPYC)."]}}